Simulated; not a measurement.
{"formula": "Ag2BeGeSe4", "space_group": "I-4", "property": "lattice thermal conductivity", "of": {"temperature_K": 300}, "method": {"name": "the phonons' Boltzmann equation with three-phonon, four-phonon and isotope scattering, and wave-like tunnelling between branches, on forces from r²SCAN", "program": "The DFT code, phono3py 4.13 and FourPhonon 1.3, with our own scripts for the force constants", "known_error": "In our test of r²SCAN near 300 K on 7 crystals with such strongly damped phonons, it was typically a factor of 1.4 from the measured value, and mostly too low."}, "notes": ["The crystal is taken as perfectly ordered, and any mixing of its elements on one kind of site, as in a solid solution, would usually lower the conductivity, and greatly if their masses differ widely.", "The conductivity is a mean over directions, for the perfect lattice as it is at 0 K, whether or not that survives to this temperature.", "The force constants were fitted to the forces in 178 randomly displaced supercells, with Born charges found by perturbation theory with r²SCAN.", "The strongest bonds set the cubic forces' share, which says little of a loosely held atom.", "The carriers' medians are weighted by the heat that each mode carries, and that of the free path needn't be the product of the other two. These medians follow whichever modes still carry the heat, so more scattering can raise them.", "Branches are counted from the lowest at each wavevector.", "The phonons' mesh has 1,210 wavevectors, and a listed mode's share of the heat is that of all its equivalent wavevectors together. The modes nearest Γ also stand for the longer waves that the mesh misses, so their shares, and those of the lowest frequencies, depend on the mesh. The four-phonon rates are sampled at random, so the lifetime and share of a mode that is scattered mostly that way can be far off.", "Tunnelling between branches is in the conductivity, and is left out of the shares of the heat and of the medians.", "The grains' walls are taken to scatter every phonon. The values by axis within one grain have the bulk crystal's tunnelling.", "An element's sites are numbered in the order in which the structure lists them.", "Wavevectors q are in the reciprocal axes of the conventional cell.", "The remaining notes are on the crystal's structure and ground state.", "r²SCAN puts Cu's and Ag's filled d levels too high, so such a compound's gap is typically 0.6 to 1.1 eV too narrow, and can close."], "caution": "Some of these results are doubtful; see the notes after them.", "values": {"conductivity_W_per_m_K": 0.8, "conductivity_by_axis_W_per_m_K": {"a": 0.88, "b": 0.88, "c": 0.63}, "isotopically_pure_conductivity_W_per_m_K": 0.81, "conductivity_in_100_nm_grains_W_per_m_K": 0.65, "conductivity_by_axis_within_one_100_nm_grain_W_per_m_K": {"a": 0.71, "b": 0.71, "c": 0.52}, "frequency_below_which_heat_is_carried_in_100_nm_grains_cm-1": {"50%": 37, "90%": 103}, "percent_of_heat_by_the_lowest_three_branches_in_100_nm_grains": 56, "lattice_thermal_diffusivity_mm2_per_s": 0.48, "isochoric_heat_capacity_MJ_per_m3_K": 1.66, "heat_carriers": {"median_free_path_nm": 10, "median_speed_km_per_s": 1.4, "median_lifetime_ps": 7.3, "percent_of_heat_capacity_that_carries_half_the_heat": 0.76}, "frequency_below_which_heat_is_carried_cm-1": {"50%": 31, "90%": 91}, "percent_of_heat_by_frequency_cm-1": {"0 to 20": 30, "20 to 40": 37, "40 to 60": 18, "60 to 80": 4, "80 to 100": 3, "100 to 120": 2, "120 to 140": 2, "over 140": 5}, "percent_of_heat_by_branch": {"1": 20, "2": 26, "3": 17, "4": 6, "5": 14, "6": 4, "7 to 24": 13}, "modes_that_carry_the_most_heat": [{"branch": 2, "at": "q = (1/11, 0, 0)", "equivalent_wavevectors": 4, "frequency_cm-1": 11, "speed_km_per_s": 2.2, "lifetime_ps": 100, "percent_of_heat": 8.8}, {"branch": 3, "at": "q = (1/11, 0, 0)", "equivalent_wavevectors": 4, "frequency_cm-1": 20, "speed_km_per_s": 3.8, "lifetime_ps": 20, "percent_of_heat": 5.4}, {"branch": 3, "at": "q = (0, 0, 1/5)", "equivalent_wavevectors": 2, "frequency_cm-1": 22, "speed_km_per_s": 3.2, "lifetime_ps": 32, "percent_of_heat": 4.1}, {"branch": 1, "at": "q = (1/11, 0, 1/5)", "equivalent_wavevectors": 8, "frequency_cm-1": 12, "speed_km_per_s": 1.4, "lifetime_ps": 48, "percent_of_heat": 3.7}, {"branch": 1, "at": "q = (1/11, 1/11, 1/5)", "equivalent_wavevectors": 8, "frequency_cm-1": 15, "speed_km_per_s": 1.5, "lifetime_ps": 38, "percent_of_heat": 2.8}, {"branch": 5, "at": "q = (1/11, 1/11, 1/5)", "equivalent_wavevectors": 8, "frequency_cm-1": 40, "speed_km_per_s": 2.9, "lifetime_ps": 7.6, "percent_of_heat": 2.1}, {"branch": 2, "at": "q = (2/11, 0, 0)", "equivalent_wavevectors": 4, "frequency_cm-1": 22, "speed_km_per_s": 2.0, "lifetime_ps": 36, "percent_of_heat": 2.0}, {"branch": 1, "at": "q = (1/11, 1/11, 0)", "equivalent_wavevectors": 4, "frequency_cm-1": 12, "speed_km_per_s": 1.6, "lifetime_ps": 44, "percent_of_heat": 1.8}], "heat_capacity_weighted_anharmonic_linewidth_percent_of_frequency": 4.7, "cubic_forces_at_classical_thermal_displacements_percent_of_harmonic": 21, "four_phonon_percent_of_heat_carrying_phonons_scattering": 31, "tunnelling_percent_of_conductivity": 16}, "structure": {"cell": {"a": 5.937, "c": 10.444}, "sites": [["Ag", "2a", 0, 0, 0], ["Ag", "2c", 0, 0.5, 0.25], ["Be", "2b", 0, 0, 0.5], ["Ge", "2d", 0, 0.5, 0.75], ["Se", "8g", 0.2022, 0.2414, 0.6183]], "relaxed_in": "r²SCAN", "starting_structure": "a calculated one from the Alexandria database"}, "ground_state": {"method": "r²SCAN", "program": "dft", "energy_above_hull_meV_per_atom": 8, "magnetic_order": "none"}, "notes_on_the_results": {"notes": ["The conductivity would be 48% higher without four-phonon scattering, and 1% lower in the relaxation-time approximation.", "Our own correction for the longest sound waves, which phono3py's mesh samples poorly, gives 11% of the conductivity.", "Tunnelling isn't calculated again for the mean values without four-phonon scattering, with one isotope of each element and in grains, but is held at 0.13 W/(m K).", "By the fitted force constants, the lowest optical mode at Γ is 27 cm⁻¹, moving the atoms mostly perpendicular to c, with 66% of its kinetic energy on Ag (34% on Ag2 and 32% on Ag1) and 32% on Se; and the lowest mode of the waves that double the cell, at q = (1/2, 0, 1/2), is 29 cm⁻¹, with 56% of its kinetic energy on Ag (32% on Ag1 and 24% on Ag2) and 37% on Se. Under 40 cm⁻¹ the fit can be off by tens of cm⁻¹, and can hide a weak instability.", "At 300 K its phonons are strongly damped. Heat then also shifts their frequencies, which is left out, and can change the value by a third or more.", "A separate calculation of its harmonic spectrum, by frozen waves, found no imaginary mode at its own wavevectors."]}, "run_times": {"this_property": ["Drawing of randomly displaced supercells: 1 s on 4 vCPUs (AMD EPYC).", "r²SCAN single point, 92 runs: from 9 s to 19 s (both of those: 32 atoms, 12 k-points) on 16 vCPUs (AMD EPYC), summing to 21 min.", "r²SCAN single point, 90 runs: from 17 s (24 atoms, 12 k-points) to 49 s (24 atoms, 18 k-points) on 4 vCPUs (AMD EPYC), summing to 40 min.", "r²SCAN DFPT permittivity and Born charges with their ground state (8 atoms, 128 k-points, 432-point k-mesh for the density and further k-points of its own for the field's response): 50 s on 16 vCPUs (AMD EPYC).", "phono3py and FourPhonon, phonon Boltzmann transport with three-phonon scattering and randomly sampled four-phonon processes, after a fit of force constants to given forces (8 atoms, 1,210 three-phonon q-points): 2.7 min on 16 vCPUs (AMD EPYC).", "Together these used 9.1 vCPU-hours."]}}